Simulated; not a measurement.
{"formula": "Sc5Au2Si2", "space_group": "Cmce", "property": "optical response and colour of a metal", "method": {"name": "r²SCAN", "program": "dft", "known_error": "In our tests on 21 metals, its reflectance near 633 nm missed the measured one by 4 percentage points in the median, but by 19 to 28 in copper, TiN and AuAl₂, and in an earlier test by 38 in VN."}, "notes": ["The spectrum is that of independent particles, without local fields or spin–orbit coupling. The free electrons' damping isn't calculated, but taken as 0.1 eV. The transitions between bands are smeared by 0.1 eV, and their lifetimes, which would smooth peaks and dips, are left out.", "A reflectance is a flat surface's at normal incidence, and the colour is that of its mirror reflection in daylight. They and ε are means over polarisations. The film is free-standing and has that mean ε, and the sunlight is AM1.5G. The sphere is far smaller than the wavelength, and a value for a range is a mean over photon energy.", "r²SCAN puts the filled d bands of Au too high, so any transitions from them begin too low, in a true metal by some tenths of an eV.", "The lowest plasmon is taken as the first energy at which ε₁ rises through zero with an ε₂ under 2, or under 5 if that zero is sharp. The strongest peak of energy loss can lie far higher. Over 8 eV ε₁ often grazes zero, so the plasmon can be many eV wide, and another zero could have counted. Its energy hasn't been tested against measurement."], "structure": {"cell": {"a": 14.618, "b": 6.981, "c": 6.995}, "sites": [["Sc", "4a", 0, 0, 0], ["Sc", "16g", 0.1325, 0.1787, 0.327], ["Au", "8d", 0.2105, 0, 0], ["Si", "8f", 0, 0.1229, 0.6242]], "relaxed_in": "r²SCAN", "starting_structure": "a calculated one from the Alexandria database"}, "values": {"unscreened_plasma_energy_of_free_electrons_eV": 2.56, "least_unscreened_plasma_energy_over_polarisations_eV": 1.5, "polarisation_of_plasmon_and_onset": "along c", "lowest_plasmon_eV": 14.23, "interband_onset_eV": null, "reflectance_percent": {"450 nm": 42, "550 nm": 48, "633 nm": 51, "650 nm": 50}, "permittivity_at_633_nm": {"ε1": -0.31, "ε2": 16}, "interband_ε2": {"0.5 eV": 65, "0.75 eV": 50, "1 eV": 35, "1.25 eV": 22, "1.5 eV": 17, "2 eV": 15, "3 eV": 11, "5 eV": 8.0}, "plasmonic_quality_−ε1/ε2_at_633_nm": 0.02, "colour_CIELAB": {"L*": 75, "a*": 0, "b*": 5, "C*": 5}, "sunlight_absorbed_by_an_opaque_piece_percent": 45, "daylight_through_a_10_nm_film_percent": 32, "width_of_hyperbolic_range_eV": 0.0, "absorption_of_a_small_sphere_in_water_um2_per_um3": {"400 to 700 nm": 20, "700 to 1350 nm": 6.6}, "mean_interband_ε2_from_800_to_2500_nm": 36}, "ground_state": {"method": "r²SCAN", "program": "dft", "energy_above_hull_meV_per_atom": 24, "magnetic_order": "none"}, "notes_on_the_results": {"notes": ["The free electrons' plasma energy is 2.56 eV (1.5 along a, 2.7 along b and 3.2 along c). The plasmon is given for light polarised along c, where the crystal conducts best. That polarisation's ε₁ first rises through zero at 3.56 eV, but with an ε₂ of 7.3 that is too damped to count as a plasmon. The lowest zero that is sharp, or has little loss, is the plasmon at 14.23 eV.", "Up to 8 eV, the mean ε₂ of the transitions between bands has a local peak of 9.7 at 5.4 eV. For light polarised along c, the ε₂ of the transitions between bands is already over 1 at 0.3 eV, the lowest energy that is looked at, so no onset is given. A clear window, in which it stays under 1 just above the plasmon, is looked for only where the plasmon lies under 5 eV.", "At 633 nm, by axis, ε is 4.1 + 17i along a, −3.1 + 16i along b and −1.9 + 15i along c. Depending on the polarisation, it reflects 48% along a, 54% along b and 52% along c, a contrast of 6 points.", "Between 0.5 and 5 eV, a small sphere of it in water absorbs with its most prominent peak at 4.28 eV, where its cross-section for each volume is 50 μm² per μm³ and ε is −1.1 + 6.8i for the polarisation that absorbs most. The sphere's plasmon needs ε₁ near −3.5 and a small ε₂.", "From 0.3 eV, the lowest energy that is looked at, to 3.78 eV, ε₁ is negative for one polarisation and positive for another, and that is the widest of several such stretches. But to count as hyperbolic it has to be larger in size than ε₂ in both, and no such range is 0.05 eV wide. Within that stretch it comes nearest at 0.81 eV, where ε is 16 + 30i along a, −20 + 60i along b and −27 + 53i along c."]}, "run_times": {"this_property": ["r²SCAN single point with independent-particle optics (18 atoms, 200 k-points, 100-point k-mesh for the optics, 255 bands, k·p interpolation between the k-points): 40 s on 16 vCPUs (AMD EPYC)."]}}